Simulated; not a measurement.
{"series": "on α-cristobalite SiO₂(101) with 4.9 single silanols per nm²: first Cu(acac)₂ binds at O–H and loses acac as Hacac; and in this step HY replaces the grafted group's acac with Y, releasing Hacac", "what_changes": "the molecule HY", "about": "These values are gathered from the members' own records, and the series may have further members that aren't given here. A pair of members is compared in the methods that have both. The methods disagree on it if two put it in opposite orders, each by more than any stated margin, and it's otherwise too close to tell if one is within that margin. Signs are counted likewise. A percentage is null where the mean size is within the margin. Agreement between methods doesn't show that they're right.", "quantities": [{"quantity": "the barrier from the lowest earlier minimum on the surface to the saddle, in eV", "methods_and_checks": [{"for": ["HCOOH"], "about": "Plane-wave PAW DFT on slabs in the DFT code, with no zero-point terms. A learned potential proposed the structures, r²SCAN+rVV10 converged them, and any other method is a single point on those. This sort of step missed our check against measurements. Against 4 measured apparent activation energies, of silanes with silica's OH and of water with Al–CH₃, with zero-point terms added, r²SCAN+rVV10 was off by 0.27 eV on average (31% of their mean size), and too low in 2. On the same structures the error was 0.26 eV (30%) in HSE06-D3(BJ), 0.28 eV (33%) in rev-vdW-DF2, 0.48 eV (56%) in RPBE. Of 5 differences over 0.3 eV between those cases, r²SCAN+rVV10 had the right sign in 3, and was off by 0.45 eV (55%) on average. One reference was measured in supercritical CO₂, and one is our slope through two measured rates. No barrier of a metal precursor, or on a nitride, was checked. As a rough test of energies, one molecule's ligand exchanges in r²SCAN+rVV10 released this share of a whole cycle's measured heat, which includes the film's condensation: 72% for Al₂O₃. RPBE has no dispersion term, so can put a state that dispersion binds, as it does a large adsorbed molecule, far too high. The methods' agreement is therefore also counted without it."}, {"for": ["H₂", "H₂O", "N₂H₄"], "about": "Plane-wave PAW DFT on slabs in the DFT code, with no zero-point terms. A learned potential proposed the structures, r²SCAN+rVV10 converged them, and any other method is a single point on those. This sort of step missed our check against measurements. Against 4 measured apparent activation energies, of silanes with silica's OH and of water with Al–CH₃, with zero-point terms added, r²SCAN+rVV10 was off by 0.27 eV on average (31% of their mean size), and too low in 2. On the same structures the error was 0.26 eV (30%) in HSE06-D3(BJ), 0.28 eV (33%) in rev-vdW-DF2, 0.48 eV (56%) in RPBE. Of 5 differences over 0.3 eV between those cases, r²SCAN+rVV10 had the right sign in 3, and was off by 0.45 eV (55%) on average. One reference was measured in supercritical CO₂, and one is our slope through two measured rates. No barrier of a metal precursor, or on a nitride, was checked. As a rough test of energies, one molecule's ligand exchanges in r²SCAN+rVV10 released this share of a whole cycle's measured heat, which includes the film's condensation: 72% for Al₂O₃. RPBE has no dispersion term, so can put a state that dispersion binds, as it does a large adsorbed molecule, far too high. The methods' agreement is therefore also counted without it. A value “on a cluster” is a hybrid's on the slab, corrected to the named method on a cluster that is cut from it, and so isn't independent of that hybrid's."}], "members": [{"member": "HCOOH", "note": "Its own record lists a doubt.", "r²SCAN+rVV10": 1.13, "HSE06-D3(BJ)": 1.08, "rev-vdW-DF2": 1.11, "RPBE": 1.25, "ωB97M-V": 1.09}, {"member": "H₂", "r²SCAN+rVV10": 1.16, "CCSD(T) on a cluster": 1.33, "HSE06-D3(BJ)": 1.12, "rev-vdW-DF2": 1.06, "RPBE": 1.22, "ωB97M-V": 1.32}, {"member": "H₂O", "note": "Its own record lists a doubt. Its saddle is very loose, or another motion's.", "r²SCAN+rVV10": 1.26, "CCSD(T) on a cluster": 1.27, "HSE06-D3(BJ)": 1.21, "rev-vdW-DF2": 1.07, "RPBE": 0.96, "ωB97M-V": 1.25}, {"member": "N₂H₄", "r²SCAN+rVV10": 1.6, "HSE06-D3(BJ)": 1.74, "rev-vdW-DF2": 1.18, "RPBE": 1.2, "ωB97M-V on a cluster": 1.98}], "agreement": {"margin": 0.03, "all methods but RPBE and CCSD(T) on a cluster and ωB97M-V on a cluster": {"on_each_member's_sign": {"agree": 4, "disagree": 0}, "on_each_pair's_order": {"agree": 3, "disagree": 3}}, "all methods": {"on_each_member's_sign": {"agree": 4, "disagree": 0}, "on_each_pair's_order": {"agree": 1, "disagree": 4, "too_close_to_tell": 1}}, "HSE06-D3(BJ) against r²SCAN+rVV10": {"on_each_member's_sign": {"agree": 4, "disagree": 0}, "on_each_pair's_order": {"agree": 5, "disagree": 0, "too_close_to_tell": 1}, "mean_difference": 0.0, "mean_absolute_difference_as_percent_of_the_mean_size": 5.4, "mean_absolute_difference_in_changes_between_members_as_percent_of_their_mean_size": 38.4}, "rev-vdW-DF2 against r²SCAN+rVV10": {"on_each_member's_sign": {"agree": 4, "disagree": 0}, "on_each_pair's_order": {"agree": 3, "disagree": 1, "too_close_to_tell": 2}, "mean_difference": -0.182, "mean_absolute_difference_as_percent_of_the_mean_size": 14.2, "mean_absolute_difference_in_changes_between_members_as_percent_of_their_mean_size": 85.4}, "ωB97M-V against r²SCAN+rVV10": {"on_each_member's_sign": {"agree": 3, "disagree": 0}, "on_each_pair's_order": {"agree": 1, "disagree": 1, "too_close_to_tell": 1}, "mean_difference": 0.0367, "mean_absolute_difference_as_percent_of_the_mean_size": 5.9, "mean_absolute_difference_in_changes_between_members_as_percent_of_their_mean_size": 153.8}, "RPBE against r²SCAN+rVV10": {"on_each_member's_sign": {"agree": 4, "disagree": 0}, "on_each_pair's_order": {"agree": 1, "disagree": 3, "too_close_to_tell": 2}, "mean_difference": -0.13, "mean_absolute_difference_as_percent_of_the_mean_size": 17.1, "mean_absolute_difference_in_changes_between_members_as_percent_of_their_mean_size": 127.2}, "CCSD(T) on a cluster against r²SCAN+rVV10": {"on_each_member's_sign": {"agree": 2, "disagree": 0}, "on_each_pair's_order": {"agree": 0, "disagree": 1}, "mean_difference": 0.09, "mean_absolute_difference_as_percent_of_the_mean_size": 7.4, "mean_absolute_difference_in_changes_between_members_as_percent_of_their_mean_size": 160.0}}}, {"quantity": "the largest rise on the whole way from the reactants to the products, any desorption included, in eV", "methods_and_checks": [{"for": ["HCOOH"], "about": "Plane-wave PAW DFT on slabs in the DFT code, with no zero-point terms. A learned potential proposed the structures, r²SCAN+rVV10 converged them, and any other method is a single point on those. This sort of step missed our check against measurements. Against 4 measured apparent activation energies, of silanes with silica's OH and of water with Al–CH₃, with zero-point terms added, r²SCAN+rVV10 was off by 0.27 eV on average (31% of their mean size), and too low in 2. On the same structures the error was 0.26 eV (30%) in HSE06-D3(BJ), 0.28 eV (33%) in rev-vdW-DF2, 0.48 eV (56%) in RPBE. Of 5 differences over 0.3 eV between those cases, r²SCAN+rVV10 had the right sign in 3, and was off by 0.45 eV (55%) on average. One reference was measured in supercritical CO₂, and one is our slope through two measured rates. No barrier of a metal precursor, or on a nitride, was checked. As a rough test of energies, one molecule's ligand exchanges in r²SCAN+rVV10 released this share of a whole cycle's measured heat, which includes the film's condensation: 72% for Al₂O₃. RPBE has no dispersion term, so can put a state that dispersion binds, as it does a large adsorbed molecule, far too high. The methods' agreement is therefore also counted without it."}, {"for": ["H₂", "H₂O", "N₂H₄"], "about": "Plane-wave PAW DFT on slabs in the DFT code, with no zero-point terms. A learned potential proposed the structures, r²SCAN+rVV10 converged them, and any other method is a single point on those. This sort of step missed our check against measurements. Against 4 measured apparent activation energies, of silanes with silica's OH and of water with Al–CH₃, with zero-point terms added, r²SCAN+rVV10 was off by 0.27 eV on average (31% of their mean size), and too low in 2. On the same structures the error was 0.26 eV (30%) in HSE06-D3(BJ), 0.28 eV (33%) in rev-vdW-DF2, 0.48 eV (56%) in RPBE. Of 5 differences over 0.3 eV between those cases, r²SCAN+rVV10 had the right sign in 3, and was off by 0.45 eV (55%) on average. One reference was measured in supercritical CO₂, and one is our slope through two measured rates. No barrier of a metal precursor, or on a nitride, was checked. As a rough test of energies, one molecule's ligand exchanges in r²SCAN+rVV10 released this share of a whole cycle's measured heat, which includes the film's condensation: 72% for Al₂O₃. RPBE has no dispersion term, so can put a state that dispersion binds, as it does a large adsorbed molecule, far too high. The methods' agreement is therefore also counted without it. A value “on a cluster” is a hybrid's on the slab, corrected to the named method on a cluster that is cut from it, and so isn't independent of that hybrid's."}], "members": [{"member": "HCOOH", "note": "Its own record lists a doubt.", "r²SCAN+rVV10": 2.11, "HSE06-D3(BJ)": 1.99, "rev-vdW-DF2": 1.82, "RPBE": 1.25, "ωB97M-V": 2.09}, {"member": "H₂", "r²SCAN+rVV10": 1.67, "HSE06-D3(BJ)": 1.53, "rev-vdW-DF2": 1.43, "RPBE": 1.46, "ωB97M-V": 1.63}, {"member": "H₂O", "note": "Its own record lists a doubt.", "r²SCAN+rVV10": 1.99, "HSE06-D3(BJ)": 1.89, "rev-vdW-DF2": 1.67, "RPBE": 0.96, "ωB97M-V": 2.0}, {"member": "N₂H₄", "r²SCAN+rVV10": 1.86, "HSE06-D3(BJ)": 1.85, "rev-vdW-DF2": 1.27, "RPBE": 1.2, "ωB97M-V on a cluster": 2.01}], "agreement": {"margin": 0.03, "all methods but RPBE and ωB97M-V on a cluster": {"on_each_member's_sign": {"agree": 4, "disagree": 0}, "on_each_pair's_order": {"agree": 5, "disagree": 1}}, "all methods": {"on_each_member's_sign": {"agree": 4, "disagree": 0}, "on_each_pair's_order": {"agree": 2, "disagree": 4}}, "HSE06-D3(BJ) against r²SCAN+rVV10": {"on_each_member's_sign": {"agree": 4, "disagree": 0}, "on_each_pair's_order": {"agree": 6, "disagree": 0}, "mean_difference": -0.0925, "mean_absolute_difference_as_percent_of_the_mean_size": 4.8, "mean_absolute_difference_in_changes_between_members_as_percent_of_their_mean_size": 28.3}, "rev-vdW-DF2 against r²SCAN+rVV10": {"on_each_member's_sign": {"agree": 4, "disagree": 0}, "on_each_pair's_order": {"agree": 5, "disagree": 1}, "mean_difference": -0.36, "mean_absolute_difference_as_percent_of_the_mean_size": 18.9, "mean_absolute_difference_in_changes_between_members_as_percent_of_their_mean_size": 74.5}, "ωB97M-V against r²SCAN+rVV10": {"on_each_member's_sign": {"agree": 3, "disagree": 0}, "on_each_pair's_order": {"agree": 3, "disagree": 0}, "mean_difference": -0.0167, "mean_absolute_difference_as_percent_of_the_mean_size": 1.2, "mean_absolute_difference_in_changes_between_members_as_percent_of_their_mean_size": 11.4}, "RPBE against r²SCAN+rVV10": {"on_each_member's_sign": {"agree": 4, "disagree": 0}, "on_each_pair's_order": {"agree": 2, "disagree": 4}, "mean_difference": -0.69, "mean_absolute_difference_as_percent_of_the_mean_size": 36.2, "mean_absolute_difference_in_changes_between_members_as_percent_of_their_mean_size": 183.4}}}, {"quantity": "the saddle's energy from the gas, in eV", "methods_and_checks": [{"for": ["HCOOH"], "about": "Plane-wave PAW DFT on slabs in the DFT code, with no zero-point terms. A learned potential proposed the structures, r²SCAN+rVV10 converged them, and any other method is a single point on those. This sort of step missed our check against measurements. Against 4 measured apparent activation energies, of silanes with silica's OH and of water with Al–CH₃, with zero-point terms added, r²SCAN+rVV10 was off by 0.27 eV on average (31% of their mean size), and too low in 2. On the same structures the error was 0.26 eV (30%) in HSE06-D3(BJ), 0.28 eV (33%) in rev-vdW-DF2, 0.48 eV (56%) in RPBE. Of 5 differences over 0.3 eV between those cases, r²SCAN+rVV10 had the right sign in 3, and was off by 0.45 eV (55%) on average. One reference was measured in supercritical CO₂, and one is our slope through two measured rates. No barrier of a metal precursor, or on a nitride, was checked. As a rough test of energies, one molecule's ligand exchanges in r²SCAN+rVV10 released this share of a whole cycle's measured heat, which includes the film's condensation: 72% for Al₂O₃. RPBE has no dispersion term, so can put a state that dispersion binds, as it does a large adsorbed molecule, far too high. The methods' agreement is therefore also counted without it."}, {"for": ["H₂", "H₂O", "N₂H₄"], "about": "Plane-wave PAW DFT on slabs in the DFT code, with no zero-point terms. A learned potential proposed the structures, r²SCAN+rVV10 converged them, and any other method is a single point on those. This sort of step missed our check against measurements. Against 4 measured apparent activation energies, of silanes with silica's OH and of water with Al–CH₃, with zero-point terms added, r²SCAN+rVV10 was off by 0.27 eV on average (31% of their mean size), and too low in 2. On the same structures the error was 0.26 eV (30%) in HSE06-D3(BJ), 0.28 eV (33%) in rev-vdW-DF2, 0.48 eV (56%) in RPBE. Of 5 differences over 0.3 eV between those cases, r²SCAN+rVV10 had the right sign in 3, and was off by 0.45 eV (55%) on average. One reference was measured in supercritical CO₂, and one is our slope through two measured rates. No barrier of a metal precursor, or on a nitride, was checked. As a rough test of energies, one molecule's ligand exchanges in r²SCAN+rVV10 released this share of a whole cycle's measured heat, which includes the film's condensation: 72% for Al₂O₃. RPBE has no dispersion term, so can put a state that dispersion binds, as it does a large adsorbed molecule, far too high. The methods' agreement is therefore also counted without it. A value “on a cluster” is a hybrid's on the slab, corrected to the named method on a cluster that is cut from it, and so isn't independent of that hybrid's."}], "members": [{"member": "HCOOH", "note": "Its own record lists a doubt.", "r²SCAN+rVV10": 0.02, "HSE06-D3(BJ)": 0.1, "rev-vdW-DF2": 0.22, "RPBE": 1.03, "ωB97M-V": 0.07}, {"member": "H₂", "r²SCAN+rVV10": 1.07, "CCSD(T) on a cluster": 1.18, "HSE06-D3(BJ)": 1.06, "rev-vdW-DF2": 1.09, "RPBE": 1.46, "ωB97M-V": 1.22}, {"member": "H₂O", "note": "Its own record lists a doubt. Its saddle is very loose, or another motion's.", "r²SCAN+rVV10": 0.28, "CCSD(T) on a cluster": 0.27, "HSE06-D3(BJ)": 0.31, "rev-vdW-DF2": 0.34, "RPBE": 0.71, "ωB97M-V": 0.3}, {"member": "N₂H₄", "r²SCAN+rVV10": 0.16, "HSE06-D3(BJ)": 0.4, "rev-vdW-DF2": -0.05, "RPBE": 0.62, "ωB97M-V on a cluster": 0.6}], "agreement": {"margin": 0.03, "all methods but RPBE and CCSD(T) on a cluster and ωB97M-V on a cluster": {"on_each_member's_sign": {"agree": 2, "disagree": 1, "too_close_to_tell": 1}, "on_each_pair's_order": {"agree": 4, "disagree": 2}}, "all methods": {"on_each_member's_sign": {"agree": 2, "disagree": 1, "too_close_to_tell": 1}, "on_each_pair's_order": {"agree": 3, "disagree": 3}}, "HSE06-D3(BJ) against r²SCAN+rVV10": {"on_each_member's_sign": {"agree": 3, "disagree": 0, "too_close_to_tell": 1}, "on_each_pair's_order": {"agree": 5, "disagree": 1}, "mean_difference": 0.085, "mean_absolute_difference_as_percent_of_the_mean_size": 23.5, "mean_absolute_difference_in_changes_between_members_as_percent_of_their_mean_size": 24.5}, "rev-vdW-DF2 against r²SCAN+rVV10": {"on_each_member's_sign": {"agree": 2, "disagree": 1, "too_close_to_tell": 1}, "on_each_pair's_order": {"agree": 5, "disagree": 1}, "mean_difference": 0.0175, "mean_absolute_difference_as_percent_of_the_mean_size": 32.0, "mean_absolute_difference_in_changes_between_members_as_percent_of_their_mean_size": 38.8}, "ωB97M-V against r²SCAN+rVV10": {"on_each_member's_sign": {"agree": 2, "disagree": 0, "too_close_to_tell": 1}, "on_each_pair's_order": {"agree": 3, "disagree": 0}, "mean_difference": 0.0733, "mean_absolute_difference_as_percent_of_the_mean_size": 16.1, "mean_absolute_difference_in_changes_between_members_as_percent_of_their_mean_size": 12.4}, "RPBE against r²SCAN+rVV10": {"on_each_member's_sign": {"agree": 3, "disagree": 0, "too_close_to_tell": 1}, "on_each_pair's_order": {"agree": 4, "disagree": 2}, "mean_difference": 0.573, "mean_absolute_difference_as_percent_of_the_mean_size": 149.7, "mean_absolute_difference_in_changes_between_members_as_percent_of_their_mean_size": 57.8}, "CCSD(T) on a cluster against r²SCAN+rVV10": {"on_each_member's_sign": {"agree": 2, "disagree": 0}, "on_each_pair's_order": {"agree": 1, "disagree": 0}, "mean_difference": 0.05, "mean_absolute_difference_as_percent_of_the_mean_size": 8.9, "mean_absolute_difference_in_changes_between_members_as_percent_of_their_mean_size": 15.2}}}, {"quantity": "the adsorption energy, in eV", "methods_and_checks": [{"for": ["HCOOH"], "about": "Plane-wave PAW DFT on slabs in the DFT code, with no zero-point terms. A learned potential proposed the structures, r²SCAN+rVV10 converged them, and any other method is a single point on those. This sort of step missed our check against measurements. Against 4 measured apparent activation energies, of silanes with silica's OH and of water with Al–CH₃, with zero-point terms added, r²SCAN+rVV10 was off by 0.27 eV on average (31% of their mean size), and too low in 2. On the same structures the error was 0.26 eV (30%) in HSE06-D3(BJ), 0.28 eV (33%) in rev-vdW-DF2, 0.48 eV (56%) in RPBE. Of 5 differences over 0.3 eV between those cases, r²SCAN+rVV10 had the right sign in 3, and was off by 0.45 eV (55%) on average. One reference was measured in supercritical CO₂, and one is our slope through two measured rates. No barrier of a metal precursor, or on a nitride, was checked. As a rough test of energies, one molecule's ligand exchanges in r²SCAN+rVV10 released this share of a whole cycle's measured heat, which includes the film's condensation: 72% for Al₂O₃. RPBE has no dispersion term, so can put a state that dispersion binds, as it does a large adsorbed molecule, far too high. The methods' agreement is therefore also counted without it."}, {"for": ["H₂", "H₂O", "N₂H₄"], "about": "Plane-wave PAW DFT on slabs in the DFT code, with no zero-point terms. A learned potential proposed the structures, r²SCAN+rVV10 converged them, and any other method is a single point on those. This sort of step missed our check against measurements. Against 4 measured apparent activation energies, of silanes with silica's OH and of water with Al–CH₃, with zero-point terms added, r²SCAN+rVV10 was off by 0.27 eV on average (31% of their mean size), and too low in 2. On the same structures the error was 0.26 eV (30%) in HSE06-D3(BJ), 0.28 eV (33%) in rev-vdW-DF2, 0.48 eV (56%) in RPBE. Of 5 differences over 0.3 eV between those cases, r²SCAN+rVV10 had the right sign in 3, and was off by 0.45 eV (55%) on average. One reference was measured in supercritical CO₂, and one is our slope through two measured rates. No barrier of a metal precursor, or on a nitride, was checked. As a rough test of energies, one molecule's ligand exchanges in r²SCAN+rVV10 released this share of a whole cycle's measured heat, which includes the film's condensation: 72% for Al₂O₃. RPBE has no dispersion term, so can put a state that dispersion binds, as it does a large adsorbed molecule, far too high. The methods' agreement is therefore also counted without it. A value “on a cluster” is a hybrid's on the slab, corrected to the named method on a cluster that is cut from it, and so isn't independent of that hybrid's."}], "members": [{"member": "HCOOH", "note": "Its own record lists a doubt.", "r²SCAN+rVV10": -1.11, "HSE06-D3(BJ)": -0.98, "rev-vdW-DF2": -0.88, "RPBE": -0.22, "ωB97M-V": -1.01}, {"member": "H₂", "r²SCAN+rVV10": -0.09, "CCSD(T) on a cluster": -0.15, "HSE06-D3(BJ)": -0.05, "rev-vdW-DF2": 0.03, "RPBE": 0.24, "ωB97M-V": -0.11}, {"member": "H₂O", "note": "Its own record lists a doubt.", "r²SCAN+rVV10": -0.98, "CCSD(T) on a cluster": -1.0, "HSE06-D3(BJ)": -0.89, "rev-vdW-DF2": -0.73, "RPBE": -0.25, "ωB97M-V": -0.95}, {"member": "N₂H₄", "r²SCAN+rVV10": -1.44, "HSE06-D3(BJ)": -1.35, "rev-vdW-DF2": -1.23, "RPBE": -0.59, "ωB97M-V on a cluster": -1.38}], "agreement": {"margin": 0.03, "all methods but RPBE and CCSD(T) on a cluster and ωB97M-V on a cluster": {"on_each_member's_sign": {"agree": 3, "disagree": 0, "too_close_to_tell": 1}, "on_each_pair's_order": {"agree": 6, "disagree": 0}}, "all methods": {"on_each_member's_sign": {"agree": 3, "disagree": 1}, "on_each_pair's_order": {"agree": 5, "disagree": 0, "too_close_to_tell": 1}}, "HSE06-D3(BJ) against r²SCAN+rVV10": {"on_each_member's_sign": {"agree": 4, "disagree": 0}, "on_each_pair's_order": {"agree": 6, "disagree": 0}, "mean_difference": 0.0875, "mean_absolute_difference_as_percent_of_the_mean_size": 9.7, "mean_absolute_difference_in_changes_between_members_as_percent_of_their_mean_size": 6.5}, "rev-vdW-DF2 against r²SCAN+rVV10": {"on_each_member's_sign": {"agree": 3, "disagree": 0, "too_close_to_tell": 1}, "on_each_pair's_order": {"agree": 6, "disagree": 0}, "mean_difference": 0.203, "mean_absolute_difference_as_percent_of_the_mean_size": 22.4, "mean_absolute_difference_in_changes_between_members_as_percent_of_their_mean_size": 9.8}, "ωB97M-V against r²SCAN+rVV10": {"on_each_member's_sign": {"agree": 3, "disagree": 0}, "on_each_pair's_order": {"agree": 3, "disagree": 0}, "mean_difference": 0.0367, "mean_absolute_difference_as_percent_of_the_mean_size": 6.9, "mean_absolute_difference_in_changes_between_members_as_percent_of_their_mean_size": 11.8}, "RPBE against r²SCAN+rVV10": {"on_each_member's_sign": {"agree": 3, "disagree": 1}, "on_each_pair's_order": {"agree": 5, "disagree": 0, "too_close_to_tell": 1}, "mean_difference": 0.7, "mean_absolute_difference_as_percent_of_the_mean_size": 77.3, "mean_absolute_difference_in_changes_between_members_as_percent_of_their_mean_size": 43.1}, "CCSD(T) on a cluster against r²SCAN+rVV10": {"on_each_member's_sign": {"agree": 2, "disagree": 0}, "on_each_pair's_order": {"agree": 1, "disagree": 0}, "mean_difference": -0.04, "mean_absolute_difference_as_percent_of_the_mean_size": 7.5, "mean_absolute_difference_in_changes_between_members_as_percent_of_their_mean_size": 4.5}}}, {"quantity": "the reaction energy, in eV", "methods_and_checks": [{"for": ["HCOOH"], "about": "Plane-wave PAW DFT on slabs in the DFT code, with no zero-point terms. A learned potential proposed the structures, r²SCAN+rVV10 converged them, and any other method is a single point on those. This sort of step missed our check against measurements. Against 4 measured apparent activation energies, of silanes with silica's OH and of water with Al–CH₃, with zero-point terms added, r²SCAN+rVV10 was off by 0.27 eV on average (31% of their mean size), and too low in 2. On the same structures the error was 0.26 eV (30%) in HSE06-D3(BJ), 0.28 eV (33%) in rev-vdW-DF2, 0.48 eV (56%) in RPBE. Of 5 differences over 0.3 eV between those cases, r²SCAN+rVV10 had the right sign in 3, and was off by 0.45 eV (55%) on average. One reference was measured in supercritical CO₂, and one is our slope through two measured rates. No barrier of a metal precursor, or on a nitride, was checked. As a rough test of energies, one molecule's ligand exchanges in r²SCAN+rVV10 released this share of a whole cycle's measured heat, which includes the film's condensation: 72% for Al₂O₃. RPBE has no dispersion term, so can put a state that dispersion binds, as it does a large adsorbed molecule, far too high. The methods' agreement is therefore also counted without it."}, {"for": ["H₂", "H₂O", "N₂H₄"], "about": "Plane-wave PAW DFT on slabs in the DFT code, with no zero-point terms. A learned potential proposed the structures, r²SCAN+rVV10 converged them, and any other method is a single point on those. This sort of step missed our check against measurements. Against 4 measured apparent activation energies, of silanes with silica's OH and of water with Al–CH₃, with zero-point terms added, r²SCAN+rVV10 was off by 0.27 eV on average (31% of their mean size), and too low in 2. On the same structures the error was 0.26 eV (30%) in HSE06-D3(BJ), 0.28 eV (33%) in rev-vdW-DF2, 0.48 eV (56%) in RPBE. Of 5 differences over 0.3 eV between those cases, r²SCAN+rVV10 had the right sign in 3, and was off by 0.45 eV (55%) on average. One reference was measured in supercritical CO₂, and one is our slope through two measured rates. No barrier of a metal precursor, or on a nitride, was checked. As a rough test of energies, one molecule's ligand exchanges in r²SCAN+rVV10 released this share of a whole cycle's measured heat, which includes the film's condensation: 72% for Al₂O₃. RPBE has no dispersion term, so can put a state that dispersion binds, as it does a large adsorbed molecule, far too high. The methods' agreement is therefore also counted without it. A value “on a cluster” is a hybrid's on the slab, corrected to the named method on a cluster that is cut from it, and so isn't independent of that hybrid's."}], "members": [{"member": "HCOOH", "note": "Its own record lists a doubt.", "r²SCAN+rVV10": 0.52, "HSE06-D3(BJ)": 0.56, "rev-vdW-DF2": 0.57, "RPBE": 0.29, "ωB97M-V": 0.53}, {"member": "H₂", "r²SCAN+rVV10": 1.58, "HSE06-D3(BJ)": 1.48, "rev-vdW-DF2": 1.43, "RPBE": 0.85, "ωB97M-V": 1.53}, {"member": "H₂O", "note": "Its own record lists a doubt.", "r²SCAN+rVV10": 1.01, "HSE06-D3(BJ)": 1.0, "rev-vdW-DF2": 0.95, "RPBE": 0.58, "ωB97M-V": 1.04}, {"member": "N₂H₄", "r²SCAN+rVV10": 0.33, "HSE06-D3(BJ)": 0.36, "rev-vdW-DF2": -0.05, "RPBE": -0.33}], "agreement": {"margin": 0.03, "all methods but RPBE": {"on_each_member's_sign": {"agree": 3, "disagree": 1}, "on_each_pair's_order": {"agree": 6, "disagree": 0}}, "all methods": {"on_each_member's_sign": {"agree": 3, "disagree": 1}, "on_each_pair's_order": {"agree": 6, "disagree": 0}}, "HSE06-D3(BJ) against r²SCAN+rVV10": {"on_each_member's_sign": {"agree": 4, "disagree": 0}, "on_each_pair's_order": {"agree": 6, "disagree": 0}, "mean_difference": -0.01, "mean_absolute_difference_as_percent_of_the_mean_size": 5.2, "mean_absolute_difference_in_changes_between_members_as_percent_of_their_mean_size": 10.8}, "rev-vdW-DF2 against r²SCAN+rVV10": {"on_each_member's_sign": {"agree": 3, "disagree": 1}, "on_each_pair's_order": {"agree": 6, "disagree": 0}, "mean_difference": -0.135, "mean_absolute_difference_as_percent_of_the_mean_size": 18.6, "mean_absolute_difference_in_changes_between_members_as_percent_of_their_mean_size": 32.5}, "ωB97M-V against r²SCAN+rVV10": {"on_each_member's_sign": {"agree": 3, "disagree": 0}, "on_each_pair's_order": {"agree": 3, "disagree": 0}, "mean_difference": -0.00333, "mean_absolute_difference_as_percent_of_the_mean_size": 2.9, "mean_absolute_difference_in_changes_between_members_as_percent_of_their_mean_size": 7.5}, "RPBE against r²SCAN+rVV10": {"on_each_member's_sign": {"agree": 3, "disagree": 1}, "on_each_pair's_order": {"agree": 6, "disagree": 0}, "mean_difference": -0.513, "mean_absolute_difference_as_percent_of_the_mean_size": 59.6, "mean_absolute_difference_in_changes_between_members_as_percent_of_their_mean_size": 40.8}}}]}